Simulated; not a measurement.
{"formula": "TlIO4", "space_group": "I4_1/a", "property": "effective masses", "method": {"name": "r²SCAN without spin–orbit coupling or phonons, as the bare bands' conductivity masses, averaged over each edge's carriers at 300 K", "program": "The DFT code and BoltzTraP2 26.3.1", "known_error": "We have no test on bands as narrow as its holes', whose masses depend strongly on the functional, and whose real carriers often hop as small polarons, while in our tests the electrons' masses of 12 semiconductors were 8% off HSE06's."}, "notes": ["A carrier's mass is the harmonic mean over directions.", "The distance to the next band is the least at one k-point, among the states within 0.1 eV of the edge.", "Spin–orbit coupling on its heavy atoms can change the masses markedly.", "Coordinates of k are in the reciprocal axes of the conventional cell.", "The remaining notes are on the crystal's structure and ground state.", "The gap in r²SCAN is typically 20 to 30% too narrow, by our tests."], "caution": "Some of these results are doubtful; see the notes after them.", "values": {"electron_mass_mₑ": 0.86, "electron_masses_by_direction_mₑ": {"in the ab plane": 0.79, "along c": 1.0}, "electron_density_of_states_mass_mₑ": 2.1, "effective_density_of_conduction_states_at_300_K_per_cm3": 7.5e+19, "conduction_bottom_at": "near k = (0.58, 0.14, 0)", "distance_to_the_next_conduction_band_eV": 0.52, "hole_mass_mₑ": 3.8, "hole_masses_by_direction_mₑ": {"in the ab plane": 3.7, "along c": 4.1}, "hole_density_of_states_mass_mₑ": 8.5, "effective_density_of_valence_states_at_300_K_per_cm3": 6.2e+20, "valence_top_at": "near k = (0.29, 0, 0)", "distance_to_the_next_valence_band_eV": 0.14}, "structure": {"origin_choice": 2, "cell": {"a": 5.906, "c": 12.682}, "sites": [["Tl", "4a", 0, 0.25, 0.125], ["I", "4b", 0, 0.25, 0.625], ["O", "16f", 0.1291, 0.0372, 0.7043]], "relaxed_in": "r²SCAN", "starting_structure": "a calculated one from the Materials Project"}, "ground_state": {"method": "r²SCAN", "program": "dft", "energy_above_hull_meV_per_atom": 140, "magnetic_order": "none"}, "notes_on_the_results": {"notes": ["HSE06 puts the valence top at Γ, so the holes' masses may differ from these."]}, "run_times": {"this_property": ["r²SCAN single point with band energies, 3 runs (12 atoms, 4×4×4 k-mesh): from 13 s (bands at 2 k-points) to 20 s (bands at 39 k-points) on 4 vCPUs (AMD EPYC), summing to 48 s.", "r²SCAN single point with band energies, 4 runs (12 atoms, 4×4×4 k-mesh): from 8 s (bands at 277 k-points) to 17 s (bands at 320 k-points) on 16 vCPUs (AMD EPYC), summing to 50 s.", "BoltzTraP2, band interpolation and Boltzmann transport (12 atoms, 4 bands, 542 irreducible k-points): 22 s on 4 vCPUs (AMD EPYC).", "Together these used 18 vCPU-minutes."]}}